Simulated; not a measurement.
{"formula": "LiBO2", "space_group": "I-42d", "property": "point defect", "of": {"defect": "N on O's site"}, "method": {"name": "HSE06 supercell at one k-point, with the atoms held where r²SCAN left them after a search in PBEsol, and corrected for its size", "program": "VASP 6.6.1, with our DFT code for the band gap and the permittivities, and pydefect 0.10.1 for the correction"}, "notes": ["Charges from +3 to −1 were calculated, in a supercell of 128 atoms whose images lie 10.6 Å apart. There, at one mean-value k-point, away from Γ, VASP relaxed 15 defect structures with PBEsol, and then, with r²SCAN, the best at each charge that the defect held. A relaxation stops, often at its first step in the second functional, once it is predicted to gain under 4 meV more in the first or 8 meV in the second, and that gain is counted. One that runs out of steps may have up to 50 meV left. The size correction (after Kumagai and Oba) uses a static permittivity of 6.5 to 9.9 by axis.", "Only the nearest neighbours are listed, so longer bonds may be left out.", "The remaining notes are on the crystal's structure and ground state.", "The measured crystal that matches it was made under high pressure, and may be only metastable at normal pressure.", "The gap in r²SCAN is typically 20 to 30% too narrow, by our tests."], "caution": "Some of these results are doubtful; see the notes after them.", "structure": {"cell": {"a": 4.177, "c": 6.535}, "sites": [["Li", "4a", 0, 0, 0], ["B", "4b", 0, 0, 0.5], ["O", "8d", 0.3412, 0.25, 0.125]], "relaxed_in": "r²SCAN", "starting_structure": "a measured one from the Crystallography Open Database"}, "values": {"host_band_gap_eV": 9.21, "stable_charges": [2, 1, 0, -1], "transition_levels": [{"charges": "+2/+1", "above_valence_band_eV": 1.33, "below_conduction_band_eV": 7.88}, {"charges": "+1/0", "above_valence_band_eV": 1.73, "below_conduction_band_eV": 7.48}, {"charges": "0/-1", "above_valence_band_eV": 3.39, "below_conduction_band_eV": 5.82}]}, "ground_state": {"method": "r²SCAN", "program": "our DFT code", "energy_above_hull_meV_per_atom": 0, "magnetic_order": "none"}, "notes_on_the_results": {"notes": ["VASP then ran HSE06 on five of the defect's structures and on the perfect cell, with the atoms held. Those are the states that were stable in r²SCAN or might become so, and the hybrid hasn't tested any other charge. The valence-band top is the perfect cell's highest level, moved by r²SCAN's step from its k-point to the true top, and the gap of 9.2 eV is HSE06's by our DFT code.", "As the Fermi level rises through the gap, the defect's charge goes from +2 to +1, then 0, then −1. (+2/+1) lies 1.33 eV above the valence-band top and 7.88 eV below the conduction-band bottom. (+1/0) lies 1.73 eV above the valence-band top and 7.48 eV below the conduction-band bottom. (0/−1) lies 3.39 eV above the valence-band top and 5.82 eV below the conduction-band bottom.", "Counting from the valence-band top, the study from r²SCAN's energies, in the same gap, has (+2/+1) at 1.39 eV; (+1/0) at 1.66 eV; (0/−1) at 3.46 eV.", "At a charge of −1, it has 2 B at 1.44 Å and 2 Li at 1.92 Å, where O had 2 B at 1.48 Å and 2 Li at 1.95 Å. At a charge of 0, with one unpaired electron and 74% of the atoms' spin on one N, it has 2 B at 1.51 Å and 2 Li at 2.01 Å, where O had 2 B at 1.48 Å and 2 Li at 1.95 Å. At a charge of +1, it has 2 B at 1.53 Å, 1 O at 1.58 Å and 2 Li at 1.99 to 2.15 Å, where O had 2 B at 1.48 Å and 2 Li at 1.95 Å, and lies 0.3 Å off the site. At a charge of +2, with one unpaired electron and 63% of the atoms' spin on one N, it has 1 O at 1.40 Å and 2 B at 1.57 to 1.62 Å, where O had 2 B at 1.48 Å and 2 Li at 1.95 Å (of which 2 Li are now 2.22 to 2.34 Å away), and lies 0.3 Å off the site, and one O atom has moved 0.8 Å towards the defect's site.", "At a charge of +2, HSE06 leaves a force of 0.9 eV/Å, net of any in the perfect cell, on an atom, so that state might gain up to some tenths of an eV by relaxing.", "HSE06 often makes so wide a gap too narrow, by a few tenths of an eV or, in the widest, by over 2 eV, so levels may lie further from one edge or both than is given, and one just inside the true gap may be missed."], "on_the_method": {"known_error": "Only two deep acceptors' levels were checked, which were 0.06 and 0.13 eV deeper than measured."}}, "run_times": {"this_property": ["Our DFT code, r²SCAN single point (8 atoms, 144 k-points): 5 s on 4 vCPUs (AMD EPYC).", "Our DFT code, HSE06 single point with band energies (8 atoms, 5×5×5 k-mesh, bands at 3 k-points): 12 s on 16 vCPUs (AMD EPYC).", "Our DFT code, r²SCAN single point with band energies (8 atoms, 7×7×7 k-mesh, bands at 4 k-points): 5 s on 4 vCPUs (AMD EPYC).", "Our DFT code, r²SCAN DFPT Γ-point phonons, permittivity and Born charges with their ground state (8 atoms, 144 k-points, further k-points of its own for the field's response): 16 s on 4 vCPUs (AMD EPYC).", "pydefect, finite-size charge corrections, 20 runs: 2 to 3 s each on 4 vCPUs (AMD EPYC), summing to 56 s.", "Its runs, timed or not, include those on the perfect crystal, and the semilocal search for the defect's structures."]}}